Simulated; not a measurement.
{"formula": "Mg6GeO8", "space_group": "Fm-3m", "property": "point defect", "of": {"defect": "O vacancy", "site": ["O", "24e", 0.2274, 0, 0]}, "method": {"name": "r²SCAN supercell at one k-point, searched from several starting structures in PBEsol, corrected for its size, and set against HSE06's band edges", "program": "VASP 6.6.1, with our DFT code for the band edges and the permittivity, and pydefect 0.10.1 for the correction", "known_error": "Seven anion vacancies' levels were 0.6 eV from measured ones on average; formation energies were 0.5 eV off for Schottky and Frenkel pairs, nearly all in halides, and a like calculation of neutral oxygen vacancies was 0.8 eV off."}, "notes": ["Charges from +2 to 0 were calculated, in a supercell of 90 atoms whose images lie 10.3 Å apart. There, at one mean-value k-point, away from Γ, VASP relaxed seven defect structures with PBEsol, and then, with r²SCAN, the best at each charge that the defect held. A relaxation stops, often at its first step in the second functional, once it is predicted to gain under 4 meV more in the first or 8 meV in the second, and that gain is counted. One that runs out of steps may have up to 50 meV left. The size correction (after Kumagai and Oba) uses a static permittivity of 8.7. Of two sites it is on the one that is lowest at a charge of +2, by 0.95 eV in PBEsol. Its other charges were started only there, and on another site its levels may differ.", "The remaining notes are on the crystal's structure and ground state.", "The gap in r²SCAN is typically 20 to 30% too narrow, by our tests."], "caution": "Some of these results are doubtful; see the notes after them.", "structure": {"cell": {"a": 8.386}, "sites": [["Mg", "24d", 0, 0.25, 0.25], ["Ge", "4a", 0, 0, 0], ["O", "8c", 0.25, 0.25, 0.25], ["O", "24e", 0.2274, 0, 0]], "relaxed_in": "r²SCAN", "starting_structure": "a calculated one from the Alexandria database"}, "values": {"host_band_gap_eV": 6.18, "stable_charges": [2, 1, 0], "further_charges_may_be_stable": true, "transition_levels": [{"charges": "+2/+1", "above_valence_band_eV": 2.85, "below_conduction_band_eV": 3.33}, {"charges": "+1/0", "above_valence_band_eV": 3.42, "below_conduction_band_eV": 2.77}], "formation_energy_with_fermi_level_at_valence_band_top_eV": {"+2": -3.31, "+1": -0.46, "0": 2.96}, "formation_energy_with_fermi_level_in_mid_gap_eV": 2.64, "growth_for_these_energies": {"favours_the_defect": "most", "chemical_potentials_from_elements_at_0_K_eV": {"O": -3.04}, "in_equilibrium_with": ["the phases into which the crystal would decompose, in its place", "elemental Ge", "solid MgO from the Materials Project"]}, "opposite_growth": {"chemical_potentials_from_elements_at_0_K_eV": {"O": -1.1}, "in_equilibrium_with": ["the phases into which the crystal would decompose, in its place", "O₂ gas at 1000 K and 1 bar"], "adds_to_formation_energy_eV": 1.94}, "unpaired_electrons": {"+2": 0, "+1": 1, "0": 0}, "capture_of_a_carrier": {"charge_before": 2, "captures": "electron", "zero_phonon_line_eV": 3.33, "relaxation_energy_eV": 1.38, "mean_phonon_energy_meV": 60, "huang_rhys_factor": 22.8, "classical_barrier_to_nonradiative_capture_eV": 0.69, "emission_peak_if_radiative_eV": 1.95, "emission_width_at_300_K_eV": 0.75}}, "ground_state": {"method": "r²SCAN", "program": "our DFT code", "energy_above_hull_meV_per_atom": 11, "magnetic_order": "none"}, "notes_on_the_results": {"notes": ["Aligned by the mean electrostatic potential, HSE06's valence-band top lies 0.83 eV below r²SCAN's, and its conduction-band bottom 0.21 eV above r²SCAN's, whose gap is 5.15 eV with the supercell's settings. Unless it is said below, a deep level stays put while those edges move, so its depth changes by that edge's shift.", "At a charge of +2, its nearest Ge (at first 1.91 Å away) moves about 0.2 Å outwards, and its 4 nearest Mg (at first 2.11 Å away) move about 0.2 Å outwards. At a charge of +1, with one unpaired electron and 78% of the atoms' spin on one Ge and four O, its nearest Ge (at first 1.91 Å away) moves by under 0.05 Å on average, and its 4 nearest Mg (at first 2.11 Å away) move about 0.15 Å outwards. At a charge of 0, its nearest Ge (at first 1.91 Å away) moves about 0.2 Å inwards, and its 4 nearest Mg (at first 2.11 Å away) move about 0.1 Å outwards.", "These energies put the crystal 11 meV per atom above its competing phases of other formulas, which is within the functional's error, so it is taken as level with them, which narrows the chemical potentials' range or fixes them.", "At a charge of +2 the defect can capture an electron from the conduction-band bottom, which frees 3.33 eV. The atoms then move, by 2.1 amu^½ Å in mass-weighted distance, and give 1.38 eV to phonons, so the emission peaks at 1.95 eV. Of that relaxation, 0.47 eV is the correction for the cell's size, mostly for the ions' polarisation beyond it. The motion and its forces are only those within the cell. By the forces that set off that motion, the phonons' mean energy is 60 meV, and so the Huang–Rhys factor is 23. That makes the band 0.68 eV wide at half its height in the cold, and 0.75 eV at 300 K. The two states' parabolas cross 0.69 eV up, which is the classical barrier to capture without light. Any error in HSE06's gap passes into these energies. Stiff modes rule the phonons' mean energy, so the Huang–Rhys factor is a lower bound. In our tests in GaN, this method's emission peaks were 0.15 to 0.9 eV too low.", "No run was made at a negative charge, since the search stops where PBEsol shows no level of the defect's own for more electrons, so such a state isn't ruled out.", "O₂ is taken as no richer than at 1000 K and 1 bar, and all else is at 0 K. With the Fermi level less than 1.65 eV above the valence-band top its energy is below zero, so it would form until it had pushed the Fermi level back.", "HSE06 often makes so wide a gap too narrow, by a few tenths of an eV or, in the widest, by over 2 eV, so levels may lie further from one edge or both than is given, and one just inside the true gap may be missed. The edges' error also passes into the formation energies of charged states, and of those with a shallow or localised carrier."]}, "run_times": {"this_property": ["Our DFT code, r²SCAN single point (15 atoms, 4×4×4 k-mesh): 4 s on 4 vCPUs (AMD EPYC).", "Our DFT code, HSE06 single point with band energies (15 atoms, 4×4×4 k-mesh, bands at 1 k-point): 19 s on 16 vCPUs (AMD EPYC).", "Our DFT code, r²SCAN single point with band energies (15 atoms, 5×5×5 k-mesh, bands at 4 k-points): 4 s on 4 vCPUs (AMD EPYC).", "Our DFT code, r²SCAN DFPT Γ-point phonons, permittivity and Born charges with their ground state (15 atoms, 4×4×4 k-mesh, further k-points of its own for the field's response): 16 s on 16 vCPUs (AMD EPYC).", "pydefect, finite-size charge corrections, 9 runs: 2 s each on 4 vCPUs, summing to 18 s.", "Its runs, timed or not, include those on the perfect crystal, and any on an element, but not those behind its hull of competing phases."]}}